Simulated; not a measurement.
{"formula": "VBO4", "space_group": "P-1", "property": "spin–orbit splittings at the band edges", "method": {"name": "r²SCAN with spin–orbit coupling", "program": "dft", "known_error": "In our tests on 11 semiconductors with no atom heavier than tellurium, r²SCAN's split-off energies were typically 5% under the measured ones (in Carrier and Wei, arXiv:cond-mat/0403409), while its gaps are usually too narrow, and its spin splittings have had only one test against measurement (Sakano et al., arXiv:1205.3005)."}, "notes": ["The bands, and so the gap, were made self-consistent with spin–orbit coupling, with no atom moved.", "The crystal has an inversion, which with time reversal keeps every level twofold, so no band's spins are split.", "Coordinates of k are in the reciprocal axes of the conventional cell.", "The remaining notes are on the crystal's structure and ground state.", "In our tests on thirteen oxides of pentavalent V, the gap in r²SCAN was from 13% narrower than the measured one to 30% wider, and more often wider."], "caution": "The crystal's structure or ground state is in some doubt; see the notes after the results.", "values": {"r²SCAN_gap_without_the_coupling_eV": 2.97, "r²SCAN_gap_with_the_coupling_eV": 2.97, "valence_top_at": "Γ", "conduction_bottom_at": "zone-boundary point k = (0, 0.5, −0.5)", "valence_spin_splitting_meV": 0, "valence_spin_splitting_coefficient_α_eV_Å": 0, "conduction_spin_splitting_meV": 0, "conduction_spin_splitting_coefficient_α_eV_Å": 0}, "structure": {"cell": {"a": 7.875, "b": 8.218, "c": 7.892, "alpha": 106.54, "beta": 93.33, "gamma": 116.9}, "sites": [["V", "2i", 0.0035, 0.2659, 0.1503], ["V", "2i", 0.3086, 0.4009, 0.6875], ["V", "2i", 0.4312, 0.0336, 0.2805], ["B", "2i", 0.0041, 0.9333, 0.2425], ["B", "2i", 0.3167, 0.6032, 0.4261], ["B", "2i", 0.3925, 0.746, 0.9594], ["O", "2i", 0.0089, 0.1193, 0.2646], ["O", "2i", 0.0614, 0.1878, 0.9512], ["O", "2i", 0.1315, 0.1701, 0.6603], ["O", "2i", 0.1597, 0.5118, 0.267], ["O", "2i", 0.2003, 0.9697, 0.3115], ["O", "2i", 0.2236, 0.766, 0.9026], ["O", "2i", 0.2392, 0.4975, 0.5521], ["O", "2i", 0.3872, 0.8114, 0.5221], ["O", "2i", 0.3438, 0.5446, 0.9074], ["O", "2i", 0.4589, 0.1648, 0.1435], ["O", "2i", 0.4672, 0.8466, 0.1535], ["O", "2i", 0.481, 0.5825, 0.367]], "relaxed_in": "r²SCAN", "starting_structure": "a calculated one from the Materials Project"}, "ground_state": {"method": "r²SCAN", "program": "dft", "energy_above_hull_meV_per_atom": 47, "magnetic_order": "none"}, "notes_on_the_results": {"notes": ["Without the coupling, neither edge is a threefold level that lies clear of the other bands, so no split-off energy is given.", "The remaining notes are on the crystal's structure and ground state.", "The crystal's relaxation moved far from the starting structure.", "Another structure of this formula, one from the Materials Project in space group I-4, lies 30 meV per atom below the crystal."]}, "run_times": {"this_property": ["r²SCAN+SOC single point with band energies (36 atoms, 3×3×3 k-mesh, with a search for the band edges over many further k-points): 44 s on 16 vCPUs (Intel Xeon)."]}}